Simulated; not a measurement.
{"series": "Hf0.5Zr0.5O2 with 2n Tm on cation sites and n anion vacancies, in a cell of 32 formula units, stress-free", "what_changes": "the number n", "about": "These values are gathered from the members' own records, and the series may have further members that aren't given here. A pair of members is compared in the methods that have both. The methods disagree on it if two put it in opposite orders, each by more than any stated margin, and it's otherwise too close to tell if one is within that margin. Signs are counted likewise. A percentage is null where the mean size is within the margin. Agreement between methods doesn't show that they're right.", "quantities": [{"quantity": "the monoclinic (P2₁/c) phase's energy over the polar phase's, in meV per formula unit", "methods_and_checks": ["DFT, from structures that the learned potential PET-MAD proposed. Each semilocal functional has its own relaxations, and any other method is a single point on those of r²SCAN+rVV10. The nearest checks against measurements follow, for r²SCAN+rVV10. The tetragonal phase's energy over the monoclinic's at 0 K, against the heats of that change in hot HfO2 and ZrO2: 28% too high on 2 values (mark 30%); the change is 98% off. This missed our marks. Whether the dopants with which one lab found a high remanent polarisation (Y, La, Sr, Ba, Nd, Sm and Er) favour polar over monoclinic HfO2, at 6.25%, more than those with a low one (Al, Ga, In, Mg, Co and Ni): 42 of 42 pairs go the right way. This met our marks. The order within either group wasn't tested. Which way HfO2's phases move with more Y, Sr, Ba, Mg or Ce, against experiment: 5 of 6 go the right way. This met our marks. The wrong one is Mg's."], "members": [{"member": "n = 0 (Hf16Zr16O64)", "r²SCAN+rVV10": -38.9, "r²SCAN": -55.7, "PBEsol": -56.4, "LDA": -44.2, "HSE06": -65.6}, {"member": "n = 1 (Hf15Zr15Tm2O63)", "r²SCAN+rVV10": -30.2, "r²SCAN": -47.8, "PBEsol": -47.7, "LDA": -34.3, "HSE06": -59.6}, {"member": "n = 2 (Hf14Zr14Tm4O62)", "r²SCAN": -31.3, "PBEsol": -30.9, "LDA": -17.0, "HSE06": -41.4}, {"member": "n = 3 (Hf13Zr13Tm6O61)", "note": "Its own record lists a doubt. The cell that is listed as the polar phase is strongly distorted, and lies 33% of the way to the tetragonal phase.", "r²SCAN": -27.1, "PBEsol": -25.2, "LDA": -8.0, "HSE06": -37.7}]}, {"quantity": "the tetragonal (P4₂/nmc) phase's energy over the polar phase's, in meV per formula unit", "methods_and_checks": ["DFT, from structures that the learned potential PET-MAD proposed. Each semilocal functional has its own relaxations, and any other method is a single point on those of r²SCAN+rVV10. The nearest checks against measurements follow, for r²SCAN+rVV10. The tetragonal phase's energy over the monoclinic's at 0 K, against the heats of that change in hot HfO2 and ZrO2: 28% too high on 2 values (mark 30%); the change is 98% off. This missed our marks. Whether the dopants with which one lab found a high remanent polarisation (Y, La, Sr, Ba, Nd, Sm and Er) favour polar over monoclinic HfO2, at 6.25%, more than those with a low one (Al, Ga, In, Mg, Co and Ni): 42 of 42 pairs go the right way. This met our marks. The order within either group wasn't tested. Which way HfO2's phases move with more Y, Sr, Ba, Mg or Ce, against experiment: 5 of 6 go the right way. This met our marks. The wrong one is Mg's."], "members": [{"member": "n = 0 (Hf16Zr16O64)", "r²SCAN+rVV10": 53.9, "r²SCAN": 56.4, "PBEsol": 50.5, "LDA": 39.2, "HSE06": 54.2}, {"member": "n = 1 (Hf15Zr15Tm2O63)", "r²SCAN+rVV10": 20.5, "r²SCAN": 26.3, "PBEsol": 19.6, "LDA": 3.5, "HSE06": 23.8}, {"member": "n = 2 (Hf14Zr14Tm4O62)", "r²SCAN": -7.1, "PBEsol": -14.6, "LDA": -31.1, "HSE06": -11.3}, {"member": "n = 3 (Hf13Zr13Tm6O61)", "note": "In r²SCAN+rVV10 the tetragonal cell is nearer to the cubic phase than to the tetragonal one. Its own record lists a doubt. The cell that is listed as the polar phase is strongly distorted, and lies 33% of the way to the tetragonal phase.", "r²SCAN": -42.4, "PBEsol": -46.4, "LDA": -64.2, "HSE06": -43.9}]}, {"quantity": "the polar phase's gap, in eV", "methods_and_checks": ["DFT, from structures that the learned potential PET-MAD proposed. Each semilocal functional has its own relaxations, and any other method is a single point on those of r²SCAN+rVV10. The gap counts a defect's level. The nearest checks against measurements follow. The HSE06 gap, against a film of Hf0.5Zr0.5O2: 6% too high on 1 value (mark 10%). This met our marks."], "members": [{"member": "n = 0 (Hf16Zr16O64)", "r²SCAN+rVV10": 4.58, "r²SCAN": 4.58, "PBEsol": 4.03, "LDA": 4.05, "HSE06": 5.72}, {"member": "n = 1 (Hf15Zr15Tm2O63)", "r²SCAN+rVV10": 3.79, "r²SCAN": 3.86, "PBEsol": 3.39, "LDA": 3.35, "HSE06": 4.91}, {"member": "n = 2 (Hf14Zr14Tm4O62)", "r²SCAN+rVV10": 4.19, "r²SCAN": 4.23, "PBEsol": 3.75, "LDA": 3.74, "HSE06": 5.33}, {"member": "n = 3 (Hf13Zr13Tm6O61)", "note": "Its own record lists a doubt. The cell that is listed as the polar phase is strongly distorted, and lies 33% of the way to the tetragonal phase.", "r²SCAN+rVV10": 3.82, "r²SCAN": 3.88, "PBEsol": 3.4, "LDA": 3.37, "HSE06": 4.91}], "agreement": {"margin": 0.03, "all methods": {"on_each_member's_sign": {"agree": 4, "disagree": 0}, "on_each_pair's_order": {"agree": 5, "disagree": 0, "too_close_to_tell": 1}}, "r²SCAN against r²SCAN+rVV10": {"on_each_member's_sign": {"agree": 4, "disagree": 0}, "on_each_pair's_order": {"agree": 5, "disagree": 0, "too_close_to_tell": 1}, "mean_difference": 0.0425, "mean_absolute_difference_as_percent_of_the_mean_size": 1.0, "mean_absolute_difference_in_changes_between_members_as_percent_of_their_mean_size": 8.4}, "PBEsol against r²SCAN+rVV10": {"on_each_member's_sign": {"agree": 4, "disagree": 0}, "on_each_pair's_order": {"agree": 5, "disagree": 0, "too_close_to_tell": 1}, "mean_difference": -0.453, "mean_absolute_difference_as_percent_of_the_mean_size": 11.1, "mean_absolute_difference_in_changes_between_members_as_percent_of_their_mean_size": 17.2}, "LDA against r²SCAN+rVV10": {"on_each_member's_sign": {"agree": 4, "disagree": 0}, "on_each_pair's_order": {"agree": 5, "disagree": 0, "too_close_to_tell": 1}, "mean_difference": -0.468, "mean_absolute_difference_as_percent_of_the_mean_size": 11.4, "mean_absolute_difference_in_changes_between_members_as_percent_of_their_mean_size": 9.9}, "HSE06 against r²SCAN+rVV10": {"on_each_member's_sign": {"agree": 4, "disagree": 0}, "on_each_pair's_order": {"agree": 5, "disagree": 0, "too_close_to_tell": 1}, "mean_difference": 1.12, "mean_absolute_difference_as_percent_of_the_mean_size": 27.4, "mean_absolute_difference_in_changes_between_members_as_percent_of_their_mean_size": 6.2}}}, {"quantity": "the barrier to uniform reversal by the tetragonal structure, in meV per formula unit", "methods_and_checks": ["DFT, from structures that the learned potential PET-MAD proposed. Each semilocal functional has its own relaxations, and any other method is a single point on those of r²SCAN+rVV10. A barrier is its top over the starting state, so it leaves out the larger climb from any lower structure on the way. Barriers have no measured values. The nearest checks against measurements follow, for r²SCAN+rVV10. The steepest slope of a uniform reversal's energy against its polarisation, on the route where it's least, against the coercive fields along c of (111) HfO2 films with Ce, Y or Zr: 7.7 times as large on 5 values (mark 50%). This missed our marks. Films switch by nuclei and moving walls."], "members": [{"member": "n = 0 (Hf16Zr16O64)", "r²SCAN+rVV10": 62.2, "r²SCAN": 61.1, "PBEsol": 59.2, "LDA": 56.9, "HSE06": 59.4}, {"member": "n = 1 (Hf15Zr15Tm2O63)", "r²SCAN+rVV10": 45.4, "r²SCAN": 46.8, "PBEsol": 43.3, "LDA": 39.2, "HSE06": 44.1}, {"member": "n = 2 (Hf14Zr14Tm4O62)", "note": "No value, as the reversed state relaxed to a structure nearer to the tetragonal phase."}, {"member": "n = 3 (Hf13Zr13Tm6O61)", "note": "No value, as the reversed state relaxed to a structure nearer to the cubic phase."}], "agreement": {"margin": 2.0, "all methods": {"on_each_member's_sign": {"agree": 2, "disagree": 0}, "on_each_pair's_order": {"agree": 1, "disagree": 0}}, "r²SCAN against r²SCAN+rVV10": {"on_each_member's_sign": {"agree": 2, "disagree": 0}, "on_each_pair's_order": {"agree": 1, "disagree": 0}, "mean_difference": 0.15, "mean_absolute_difference_as_percent_of_the_mean_size": 2.3, "mean_absolute_difference_in_changes_between_members_as_percent_of_their_mean_size": 14.9}, "PBEsol against r²SCAN+rVV10": {"on_each_member's_sign": {"agree": 2, "disagree": 0}, "on_each_pair's_order": {"agree": 1, "disagree": 0}, "mean_difference": -2.55, "mean_absolute_difference_as_percent_of_the_mean_size": 4.7, "mean_absolute_difference_in_changes_between_members_as_percent_of_their_mean_size": 5.4}, "LDA against r²SCAN+rVV10": {"on_each_member's_sign": {"agree": 2, "disagree": 0}, "on_each_pair's_order": {"agree": 1, "disagree": 0}, "mean_difference": -5.75, "mean_absolute_difference_as_percent_of_the_mean_size": 10.7, "mean_absolute_difference_in_changes_between_members_as_percent_of_their_mean_size": 5.4}, "HSE06 against r²SCAN+rVV10": {"on_each_member's_sign": {"agree": 2, "disagree": 0}, "on_each_pair's_order": {"agree": 1, "disagree": 0}, "mean_difference": -2.05, "mean_absolute_difference_as_percent_of_the_mean_size": 3.8, "mean_absolute_difference_in_changes_between_members_as_percent_of_their_mean_size": 8.9}}}, {"quantity": "the barrier to uniform reversal across the cation planes, in meV per formula unit", "methods_and_checks": ["DFT, from structures that the learned potential PET-MAD proposed. Each semilocal functional has its own relaxations, and any other method is a single point on those of r²SCAN+rVV10. A barrier is its top over the starting state, so it leaves out the larger climb from any lower structure on the way. Barriers have no measured values. The nearest checks against measurements follow, for r²SCAN+rVV10. The steepest slope of a uniform reversal's energy against its polarisation, on the route where it's least, against the coercive fields along c of (111) HfO2 films with Ce, Y or Zr: 7.7 times as large on 5 values (mark 50%). This missed our marks. Films switch by nuclei and moving walls."], "members": [{"member": "n = 0 (Hf16Zr16O64)", "r²SCAN+rVV10": 148.2, "r²SCAN": 161.8, "PBEsol": 152.4, "LDA": 148.3, "HSE06": 181.5}, {"member": "n = 1 (Hf15Zr15Tm2O63)", "r²SCAN+rVV10": 148.5, "r²SCAN": 160.3, "PBEsol": 150.6, "LDA": 148.1, "HSE06": 178.7}, {"member": "n = 2 (Hf14Zr14Tm4O62)", "note": "Its own record lists a doubt. In LDA, the reversed state of the route across the cation planes relaxed to a structure nearer to the cubic phase.", "r²SCAN+rVV10": 169.1, "r²SCAN": 176.8, "PBEsol": 165.4, "HSE06": 192.1}, {"member": "n = 3 (Hf13Zr13Tm6O61)", "note": "No value, as the reversed state relaxed to a structure nearer to the tetragonal phase."}], "agreement": {"margin": 2.0, "all methods": {"on_each_member's_sign": {"agree": 3, "disagree": 0}, "on_each_pair's_order": {"agree": 2, "disagree": 0, "too_close_to_tell": 1}}, "r²SCAN against r²SCAN+rVV10": {"on_each_member's_sign": {"agree": 3, "disagree": 0}, "on_each_pair's_order": {"agree": 2, "disagree": 0, "too_close_to_tell": 1}, "mean_difference": 11.0, "mean_absolute_difference_as_percent_of_the_mean_size": 7.1, "mean_absolute_difference_in_changes_between_members_as_percent_of_their_mean_size": 28.2}, "PBEsol against r²SCAN+rVV10": {"on_each_member's_sign": {"agree": 3, "disagree": 0}, "on_each_pair's_order": {"agree": 2, "disagree": 0, "too_close_to_tell": 1}, "mean_difference": 0.867, "mean_absolute_difference_as_percent_of_the_mean_size": 2.1, "mean_absolute_difference_in_changes_between_members_as_percent_of_their_mean_size": 37.8}, "HSE06 against r²SCAN+rVV10": {"on_each_member's_sign": {"agree": 3, "disagree": 0}, "on_each_pair's_order": {"agree": 2, "disagree": 0, "too_close_to_tell": 1}, "mean_difference": 28.8, "mean_absolute_difference_as_percent_of_the_mean_size": 18.6, "mean_absolute_difference_in_changes_between_members_as_percent_of_their_mean_size": 49.3}, "LDA against r²SCAN+rVV10": {"on_each_member's_sign": {"agree": 2, "disagree": 0}, "on_each_pair's_order": {"agree": 0, "disagree": 0, "too_close_to_tell": 1}, "mean_difference": -0.15, "mean_absolute_difference_as_percent_of_the_mean_size": 0.2, "mean_absolute_difference_in_changes_between_members_as_percent_of_their_mean_size": null}}}, {"quantity": "the barrier on the lowest free path found, in meV per formula unit", "methods_and_checks": ["DFT, from structures that the learned potential PET-MAD proposed. Each semilocal functional has its own relaxations, and any other method is a single point on those of r²SCAN+rVV10. A barrier is its top over the starting state, so it leaves out the larger climb from any lower structure on the way. On a free path the rows of atoms needn't reverse in step, so its barrier depends on the cell's size. The main method is r²SCAN+rVV10. The other methods have only the saddle that is highest in the main one. Barriers have no measured values. The nearest checks against measurements follow, for r²SCAN+rVV10. The steepest slope of a uniform reversal's energy against its polarisation, on the route where it's least, against the coercive fields along c of (111) HfO2 films with Ce, Y or Zr: 7.7 times as large on 5 values (mark 50%). This missed our marks. Films switch by nuclei and moving walls."], "members": [{"member": "n = 0 (Hf16Zr16O64)", "r²SCAN+rVV10": 56.8, "r²SCAN": 61.4, "PBEsol": 56.3, "LDA": 55.9}, {"member": "n = 1 (Hf15Zr15Tm2O63)", "r²SCAN+rVV10": 40.5, "r²SCAN": 41.1, "PBEsol": 38.4, "LDA": 33.9, "HSE06": 39.2}, {"member": "n = 2 (Hf14Zr14Tm4O62)", "note": "Not every route had a reversed state to search towards. Its own record lists a doubt. In LDA no saddle was found near the free path's top, so it has no value there.", "r²SCAN+rVV10": 38.5, "r²SCAN": 36.8, "PBEsol": 38.0, "HSE06": 36.1}, {"member": "n = 3 (Hf13Zr13Tm6O61)", "note": "No value, for a reason that its own record gives."}]}, {"quantity": "the polarisation that reverses by the tetragonal structure, in μC/cm²", "methods_and_checks": ["DFT, from structures that the learned potential PET-MAD proposed. Each semilocal functional has its own relaxations, and any other method is a single point on those of r²SCAN+rVV10. The nearest checks against measurements follow, for r²SCAN+rVV10. The polarisation by the tetragonal route, against spontaneous ones inferred from Y-doped HfO2 films: 12% off on 3 values (mark 20%). This met our marks. That polarisation, against √3 times the remanent one of (111) HfO2 films with Ce, Y or Zr: 2.1 times as large on 5 values (mark 20%); the changes are 46% off; 2 of 2 go the right way. This missed our marks. A remanent value counts only the part of a film that is polar and switches."], "members": [{"member": "n = 0 (Hf16Zr16O64)", "r²SCAN+rVV10": 53.8, "r²SCAN": 52.0, "PBEsol": 54.5, "LDA": 56.7}, {"member": "n = 1 (Hf15Zr15Tm2O63)", "r²SCAN+rVV10": 49.3, "r²SCAN": 47.6, "PBEsol": 49.8, "LDA": 51.6}, {"member": "n = 2 (Hf14Zr14Tm4O62)", "note": "No value, as the reversed state relaxed to a structure nearer to the tetragonal phase."}, {"member": "n = 3 (Hf13Zr13Tm6O61)", "note": "No value, as the reversed state relaxed to a structure nearer to the cubic phase."}], "agreement": {"margin": 0.3, "all methods": {"on_each_member's_sign": {"agree": 2, "disagree": 0}, "on_each_pair's_order": {"agree": 1, "disagree": 0}}, "r²SCAN against r²SCAN+rVV10": {"on_each_member's_sign": {"agree": 2, "disagree": 0}, "on_each_pair's_order": {"agree": 1, "disagree": 0}, "mean_difference": -1.75, "mean_absolute_difference_as_percent_of_the_mean_size": 3.4, "mean_absolute_difference_in_changes_between_members_as_percent_of_their_mean_size": 2.2}, "PBEsol against r²SCAN+rVV10": {"on_each_member's_sign": {"agree": 2, "disagree": 0}, "on_each_pair's_order": {"agree": 1, "disagree": 0}, "mean_difference": 0.6, "mean_absolute_difference_as_percent_of_the_mean_size": 1.2, "mean_absolute_difference_in_changes_between_members_as_percent_of_their_mean_size": 4.4}, "LDA against r²SCAN+rVV10": {"on_each_member's_sign": {"agree": 2, "disagree": 0}, "on_each_pair's_order": {"agree": 1, "disagree": 0}, "mean_difference": 2.6, "mean_absolute_difference_as_percent_of_the_mean_size": 5.0, "mean_absolute_difference_in_changes_between_members_as_percent_of_their_mean_size": 13.3}}}, {"quantity": "the polarisation that reverses across the cation planes, in μC/cm²", "methods_and_checks": ["DFT, from structures that the learned potential PET-MAD proposed. Each semilocal functional has its own relaxations, and any other method is a single point on those of r²SCAN+rVV10. The nearest checks against measurements follow, for r²SCAN+rVV10. The polarisation by the tetragonal route, against spontaneous ones inferred from Y-doped HfO2 films: 12% off on 3 values (mark 20%). This met our marks. That polarisation, against √3 times the remanent one of (111) HfO2 films with Ce, Y or Zr: 2.1 times as large on 5 values (mark 20%); the changes are 46% off; 2 of 2 go the right way. This missed our marks. A remanent value counts only the part of a film that is polar and switches."], "members": [{"member": "n = 0 (Hf16Zr16O64)", "r²SCAN+rVV10": 67.3, "r²SCAN": 68.5, "PBEsol": 67.0, "LDA": 66.7}, {"member": "n = 1 (Hf15Zr15Tm2O63)", "r²SCAN+rVV10": 66.4, "r²SCAN": 67.6, "PBEsol": 66.3, "LDA": 66.3}, {"member": "n = 2 (Hf14Zr14Tm4O62)", "note": "Its own record lists a doubt. In LDA, the reversed state of the route across the cation planes relaxed to a structure nearer to the cubic phase.", "r²SCAN+rVV10": 70.5, "r²SCAN": 70.8, "PBEsol": 70.3}, {"member": "n = 3 (Hf13Zr13Tm6O61)", "note": "No value, as the reversed state relaxed to a structure nearer to the tetragonal phase."}], "agreement": {"margin": 0.3, "all methods": {"on_each_member's_sign": {"agree": 3, "disagree": 0}, "on_each_pair's_order": {"agree": 3, "disagree": 0}}, "r²SCAN against r²SCAN+rVV10": {"on_each_member's_sign": {"agree": 3, "disagree": 0}, "on_each_pair's_order": {"agree": 3, "disagree": 0}, "mean_difference": 0.9, "mean_absolute_difference_as_percent_of_the_mean_size": 1.3, "mean_absolute_difference_in_changes_between_members_as_percent_of_their_mean_size": 22.0}, "PBEsol against r²SCAN+rVV10": {"on_each_member's_sign": {"agree": 3, "disagree": 0}, "on_each_pair's_order": {"agree": 3, "disagree": 0}, "mean_difference": -0.2, "mean_absolute_difference_as_percent_of_the_mean_size": 0.3, "mean_absolute_difference_in_changes_between_members_as_percent_of_their_mean_size": 4.9}, "LDA against r²SCAN+rVV10": {"on_each_member's_sign": {"agree": 2, "disagree": 0}, "on_each_pair's_order": {"agree": 1, "disagree": 0}, "mean_difference": -0.35, "mean_absolute_difference_as_percent_of_the_mean_size": 0.5, "mean_absolute_difference_in_changes_between_members_as_percent_of_their_mean_size": 55.6}}}]}